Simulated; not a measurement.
{"formula": "SrSc4Pd5", "space_group": "P4/mmm", "property": "Bader charges", "method": {"name": "r²SCAN, with Bader's analysis of the density", "program": "our DFT code", "known_error": "In our tests on over 100 crystals, our DFT code's and VASP's mean charges of an element differed by 0.01 e in the median, and by about 0.3 e at most, in perchlorates, where our DFT code's match a calculation with all the electrons."}, "notes": ["Sites are numbered by element in the order of the structure's list, and are given only where an element's atoms differ by 0.05 e or more.", "A Bader charge is not an oxidation state: in a salt it's usually smaller, and in an alloy it also counts how the atoms share the space.", "Our own script averages the atoms' charges, and gives any maximum of the density on a bond between two like atoms of a non-metal or metalloid to those atoms.", "Electrons between the atoms, as in an electride, count as an atom's unless the density has a maximum there."], "values": {"mean_charges_e": {"Sr": 1.24, "Sc": 1.6, "Pd": -1.53}, "charges_of_unlike_sites_e": {"Pd1": -1.57, "Pd2": -1.49, "Pd3": -1.54}, "mean_basin_volumes_Å3": {"Sr": 19.0, "Sc": 10.9, "Pd": 25.9}}, "structure": {"cell": {"a": 3.349, "c": 17.116}, "sites": [["Sr", "1a", 0, 0, 0], ["Sc", "2g", 0, 0, 0.2156], ["Sc", "2g", 0, 0, 0.4059], ["Pd", "1d", 0.5, 0.5, 0.5], ["Pd", "2h", 0.5, 0.5, 0.1345], ["Pd", "2h", 0.5, 0.5, 0.3155]], "relaxed_in": "r²SCAN", "starting_structure": "a calculated one from the Alexandria database"}, "ground_state": {"method": "r²SCAN", "program": "our DFT code", "energy_above_hull_meV_per_atom": 10, "magnetic_order": "none"}, "run_times": {"this_property": ["Our DFT code, r²SCAN single point with Bader charges (10 atoms, 484 k-points): 26 s on 4 vCPUs (AMD EPYC)."]}}